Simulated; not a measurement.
{"formula": "KIn2GaBr4", "space_group": "P2/m", "property": "electric field gradients and quadrupole couplings", "method": {"name": "r²SCAN+rVV10", "program": "dft", "known_error": "In our tests on 74 crystals, 83 quadrupole couplings of various elements lay typically 10% from the measured ones, and within 25% four times in five, though small ones can be far off."}, "notes": ["The gradients are for atoms at rest. Vzz is the tensor's principal value of largest size. A coupling is the size of eQVzz/h, for the isotope's tabulated quadrupole moment Q (Stone, IAEA, INDC(NDS)-0833, 2021). A site's number counts its element's sites in the structure's order.", "Spin–orbit coupling is left out, which can move the gradients at and beside In. In our tests it moved some heavy elements' by next to nothing, and Bi's in Bi₂Se₃ by over half.", "The remaining notes are on the crystal's structure and ground state.", "The gap of a halide in r²SCAN+rVV10 is typically 25 to 35% too narrow, by our tests."], "caution": "Some of these results are doubtful; see the notes after them.", "structure": {"cell": {"a": 7.854, "b": 4.542, "c": 8.025, "beta": 109.07}, "sites": [["K", "1a", 0, 0, 0], ["In", "1f", 0, 0.5, 0.5], ["In", "1g", 0.5, 0, 0.5], ["Ga", "1e", 0.5, 0.5, 0], ["Br", "2m", 0.2588, 0, 0.7636], ["Br", "2n", 0.2514, 0.5, 0.2396]], "relaxed_in": "r²SCAN+rVV10", "starting_structure": "a calculated one from the Alexandria database"}, "values": {"sites": {"K": {"Vzz_1e21_V_per_m2": -0.21, "asymmetry": 0.81, "isotope": "39K", "quadrupole_coupling_size_MHz": 0.304, "highest_NQR_line_MHz": 0.167}, "In1": {"Vzz_1e21_V_per_m2": -0.62, "asymmetry": 0.51, "isotope": "115In", "quadrupole_coupling_size_MHz": 11.6, "highest_NQR_line_MHz": 1.89}, "In2": {"Vzz_1e21_V_per_m2": -0.74, "asymmetry": 0.56, "isotope": "115In", "quadrupole_coupling_size_MHz": 13.9, "highest_NQR_line_MHz": 2.25}, "Ga": {"Vzz_1e21_V_per_m2": 0.176, "asymmetry": 0.42, "isotope": "69Ga", "quadrupole_coupling_size_MHz": 0.728, "highest_NQR_line_MHz": 0.375}, "Br1": {"Vzz_1e21_V_per_m2": -4.87, "asymmetry": 0.05, "Vzz_axis": "along its bonds to In and K", "isotope": "79Br", "quadrupole_coupling_size_MHz": 36.3, "highest_NQR_line_MHz": 18.2}, "Br2": {"Vzz_1e21_V_per_m2": 4.93, "asymmetry": 0.2, "Vzz_axis": "along its bonds to Ga and In", "isotope": "79Br", "quadrupole_coupling_size_MHz": 36.8, "highest_NQR_line_MHz": 18.5}}}, "ground_state": {"method": "r²SCAN+rVV10", "program": "dft", "energy_above_hull_meV_per_atom": 115, "magnetic_order": "none"}, "notes_on_the_results": {"notes": ["By Löwdin's projections, Br1's p orbital along the axis of Vzz holds 1.85 electrons, and the two across it 1.77 each on average; Br2's p orbital along the axis of Vzz holds 1.77 electrons, and the two across it 1.85 each on average. These counts move charge from anions to cations, so they compare only between sites with like neighbours, and to about 0.03 electron. In our tests an imbalance of under 0.2 electron followed the gradient poorly.", "Where the asymmetry is near 1, Vzz's sign and axis say little."]}, "run_times": {"this_property": ["r²SCAN+rVV10 single point with electric field gradients (8 atoms, 128 k-points): 25 s on 4 vCPUs (Intel Xeon).", "r²SCAN+rVV10 single point (8 atoms, 128 k-points): 33 s on 4 vCPUs (Intel Xeon).", "Together these used 3.9 vCPU-minutes."]}}